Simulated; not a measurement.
{"formula": "Ca2Pd5Sn3", "space_group": "Cmc2_1", "property": "Bader charges", "method": {"name": "r²SCAN, with Bader's analysis of the density", "program": "our DFT code", "known_error": "In our tests on over 100 crystals, our DFT code's and VASP's mean charges of an element differed by 0.01 e in the median, and by about 0.3 e at most, in perchlorates, where our DFT code's match a calculation with all the electrons."}, "notes": ["Sites are numbered by element in the order of the structure's list, and are given only where an element's atoms differ by 0.05 e or more.", "A Bader charge is not an oxidation state: in a salt it's usually smaller, and in an alloy it also counts how the atoms share the space.", "Our own script averages the atoms' charges, and gives any maximum of the density on a bond between two like atoms of a non-metal or metalloid to those atoms.", "Electrons between the atoms, as in an electride, count as an atom's unless the density has a maximum there.", "The values leave out spin–orbit coupling."], "values": {"mean_charges_e": {"Ca": 1.4, "Pd": -0.72, "Sn": 0.27}, "charges_of_unlike_sites_e": {"Pd1": -0.8, "Pd2": -0.52, "Pd3": -0.87, "Pd4": -0.63, "Pd5": -0.77, "Sn1": 0.35, "Sn2": 0.48, "Sn3": -0.03}, "mean_basin_volumes_Å3": {"Ca": 13.4, "Pd": 22.1, "Sn": 21.1}}, "structure": {"cell": {"a": 4.474, "b": 24.993, "c": 7.164}, "sites": [["Ca", "4a", 0, 0.019, 0], ["Ca", "4a", 0, 0.3215, 0.1102], ["Pd", "4a", 0, 0.0993, 0.613], ["Pd", "4a", 0, 0.1995, 0.9295], ["Pd", "4a", 0, 0.2212, 0.3458], ["Pd", "4a", 0, 0.3789, 0.5034], ["Pd", "4a", 0, 0.444, 0.8359], ["Sn", "4a", 0, 0.1197, 0.2423], ["Sn", "4a", 0, 0.2781, 0.6483], ["Sn", "4a", 0, 0.4505, 0.2141]], "relaxed_in": "r²SCAN", "starting_structure": "a calculated one from the Alexandria database"}, "ground_state": {"method": "r²SCAN", "program": "our DFT code", "energy_above_hull_meV_per_atom": 50, "magnetic_order": "none"}, "run_times": {"this_property": ["Our DFT code, r²SCAN single point with Bader charges (20 atoms, 288 k-points): 60 s on 16 vCPUs (Intel Xeon)."]}}